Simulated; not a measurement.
{"formula": "V3S4", "space_group": "C2/m", "property": "a calculation that gave no result", "of": {"calculation": "a search for hops corrected by DFT", "settings": {"ion": "S", "by": "vacancy", "directions": 1}}, "method": {"name": "a search for hops corrected by DFT, for the crystal as relaxed in r²SCAN", "program": "UPET 0.3.1, and the DFT code"}, "notes": ["The remaining notes are on the crystal's structure and ground state.", "r²SCAN can give a metal moments that are too large, or that the real one lacks, and can choose the wrong order.", "r²SCAN's large moments on V made several metals' volumes over 5% too large in our tests."], "caution": "The crystal's structure or ground state is in some doubt; see the notes after the results.", "structure": {"cell": {"a": 12.696, "b": 3.401, "c": 6.013, "beta": 116.42}, "sites": [["V", "2a", 0, 0, 0], ["V", "4i", 0.2596, 0, 0.2921], ["S", "4i", 0.1165, 0, 0.4458], ["S", "4i", 0.3645, 0, 0.0233]], "relaxed_in": "r²SCAN", "starting_structure": "a measured one from the Crystallography Open Database"}, "ground_state": {"method": "r²SCAN", "program": "dft", "energy_above_hull_meV_per_atom": 0, "magnetic_order": "antiferromagnetic"}, "notes_on_the_results": {"notes": ["No barrier is given for S by vacancies, since DFT didn't settle the vacancy in 10 steps from the learned potential's structure. The search ran in the learned potential PET-OMat, in a supercell of 112 atoms that repeats every 9.1 Å, with the crystal's lattice held. The vacancy is neutral, since the crystal is a metal. As the potential relaxes it in this supercell, without DFT, the vacancy is lowest at S2. It is 0.32 eV higher at S1. Energies are counted from the vacancy's lowest form, and the potential's values, in the same supercell, are in brackets. Those come from structures that the potential relaxed and DFT didn't. The vacancy's hop calculated in r²SCAN is one from S2 to S1, of 3.39 Å, with its saddle at 1.04 eV (1.42). DFT's steps broke off before they had settled the lowest vacancy and the saddle at 1.04 eV, so each of those energies is only the last step's, and is no result. The potential's own energies, on structures that it relaxed and DFT didn't, give 1.42 eV in this supercell. Taken as they stand, DFT's give a path along b at 1.04 eV. That figure comes from a run that broke down, so it is no result. In the supercell the potential has 1.42 eV for the saddle that limits its own easiest path, and on the same structures, with no atom moved, a second potential, MACE-MPA-0, has 1.28 eV.", "The remaining notes are on the crystal's structure and ground state.", "Its volume ends 6% larger than in the measured structure from which it began, which is beyond the usual error.", "In its magnetic order, a distortion strains the crystal by up to 1.0% and shifts atoms by up to 0.02 Å, which is averaged out in the structure that is given.", "The ground state's bands, in r²SCAN, touch or overlap only slightly, and that functional can close a real gap."]}, "run_times": {"this_calculation": ["The learned potential PET-OMat, relaxations and nudged elastic bands for a vacancy's hops (111 atoms, at least 7 paths, minima and saddles relaxed again with 223 atoms): 4.9 min on 16 vCPUs (AMD EPYC).", "The learned potential PET-OMat, finite-difference Hessian to precondition DFT's steps, 2 runs (111 atoms): 84 to 88 s each on 4 vCPUs (Intel Xeon).", "r²SCAN single point, 22 runs (111 atoms, 30 k-points, spin-polarised): 5.3 to 6.8 min each on 16 vCPUs (AMD EPYC), summing to 2.2 h.", "Together these used 37 vCPU-hours."]}}